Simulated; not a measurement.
{"formula": "ZnSn(SO4)3", "space_group": "R3c", "property": "Bader charges", "method": {"name": "r²SCAN, with Bader's analysis of the density", "program": "our DFT code", "known_error": "In our tests on over 100 crystals, our DFT code's and VASP's mean charges of an element differed by 0.01 e in the median, and by about 0.3 e at most, in perchlorates, where our DFT code's match a calculation with all the electrons."}, "notes": ["A Bader charge is not an oxidation state: in a salt it's usually smaller, and in an alloy it also counts how the atoms share the space.", "Our own script averages the atoms' charges, and gives any maximum of the density on a bond between two like atoms of a non-metal or metalloid to those atoms.", "The values leave out spin–orbit coupling.", "The remaining notes are on the crystal's structure and ground state.", "The gap in r²SCAN is typically 20 to 30% too narrow, by our tests."], "structure": {"cell": {"a": 8.651, "c": 21.581}, "sites": [["Zn", "6a", 0, 0, -0.0067], ["Sn", "6a", 0, 0, 0.21], ["S", "18b", -0.0027, 0.2907, 0.1023], ["O", "18b", 0.0138, 0.1872, 0.7705], ["O", "18b", -0.0103, 0.1891, 0.0482], ["O", "18b", 0.1477, 0.4526, 0.8277], ["O", "18b", 0.161, 0.4606, 0.1048]], "relaxed_in": "r²SCAN", "starting_structure": "a calculated one from the Materials Project"}, "values": {"mean_charges_e": {"Zn": 1.56, "Sn": 2.79, "S": 4.14, "O": -1.4}, "mean_basin_volumes_Å3": {"Zn": 8.3, "Sn": 9.6, "S": 3.5, "O": 16.0}}, "ground_state": {"method": "r²SCAN", "program": "our DFT code", "energy_above_hull_meV_per_atom": 0, "magnetic_order": "none"}, "notes_on_the_results": {"notes": ["The basins leave out 5% of the cell, where the density is under 0.001 electrons per bohr³."]}, "run_times": {"this_property": ["Our DFT code, r²SCAN single point with Bader charges (34 atoms, 108 k-points): 32 s on 16 vCPUs (AMD EPYC)."]}}